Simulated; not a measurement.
{"formula": "Cu2Si2AsP3", "space_group": "C2", "property": "orbital make-up of the electronic states", "method": {"name": "r²SCAN, with Löwdin's projections of the states", "program": "our DFT code", "known_error": "In our tests on 61 crystals, our DFT code and VASP agreed within 0.05 eV on a centre and 1 point on a share nine times in ten, but another choice of orbitals often changes a share by 10 to 60% of itself, and typically moves a centre by 0.1 eV, or by 0.3 for an early metal's d and 0.7 for a metal's p."}, "notes": ["Our DFT code projects the states on free atoms' orbitals, made orthogonal by Löwdin's method, and our own script averages over energy, so counts and shares are approximate.", "A shell's centre is the mean energy of the middle 80% of its filled states, over all its element's atoms, and its marks are the means around their 10% and 90% points. Its count includes its share of the bonds, so a formally empty shell has one too.", "Energies are from the Fermi level, and states are counted down to −12 eV, or −17 for Si 3p, As 4s, As 4p and P 3p. A shell may have gaps between its marks, so its centre is a mean and needn't be a level. Weight in a distant band can pull a mark far out, and the centre too.", "Densities of states are of both spins, and are converged to about 5%, except beside narrow peaks and in dips. Those at the Fermi level are averaged over about 0.1 eV, so beside a steep edge they take in its tail.", "The rest of the states lies in shells that aren't named, such as most elements' outer s, or in no orbital, as between the atoms. Most metals' empty p shells aren't projected on, so their neighbours' counts and shares take in part of that weight."], "structure": {"cell": {"a": 11.664, "b": 5.186, "c": 5.449, "beta": 117.41}, "sites": [["Cu", "4c", 0.1345, 0, 0.8729], ["Si", "4c", 0.1252, 0.4818, 0.3816], ["As", "2a", 0, 0.7518, 0], ["P", "2b", 0, 0.2301, 0.5], ["P", "4c", 0.2494, 0.2357, 0.2558]], "relaxed_in": "r²SCAN", "starting_structure": "a calculated one from the Open Quantum Materials Database"}, "values": {"filled_shells": {"Cu 3d": {"electrons_per_atom": 9.6, "centre_eV": -3.13, "lower_mark_eV": -4.3, "upper_mark_eV": -1.6}, "Si 3p": {"electrons_per_atom": 2.5, "centre_eV": null, "lower_mark_eV": null, "upper_mark_eV": -1.7}, "As 4s": {"electrons_per_atom": 1.6, "centre_eV": -10.98, "lower_mark_eV": -12.9, "upper_mark_eV": -4.2}, "As 4p": {"electrons_per_atom": 3.7, "centre_eV": -3.25, "lower_mark_eV": -6.5, "upper_mark_eV": -0.5}, "P 3p": {"electrons_per_atom": 3.8, "centre_eV": -3.6, "lower_mark_eV": -6.8, "upper_mark_eV": -0.7}}, "states_at_the_fermi_level_per_eV_per_atom": 0.52, "mean_states_per_eV_per_atom_in_ranges_from_the_fermi_level": {"−1.5 to 0 eV": 0.51, "−0.3 to 0 eV": 0.53, "0 to 0.3 eV": 0.53, "0 to 1.5 eV": 0.17}, "shares_at_the_fermi_level_percent": {"P 3p": 45, "Cu 3d": 20, "As 4p": 19, "Si 3p": 6, "As 4s": 1, "the rest": 9}, "states_at_the_fermi_level_per_eV_per_atom_of_its_element": {"Cu 3d": 0.42, "Si 3p": 0.12, "As 4s": 0.04, "As 4p": 0.81, "P 3p": 0.62}}, "ground_state": {"method": "r²SCAN", "program": "our DFT code", "energy_above_hull_meV_per_atom": 67, "magnetic_order": "none"}, "notes_on_the_results": {"notes": ["Part of Si 3p lies far down, among the s bands, which pull its lower mark down to −11.5 eV, and can pull its centre too, which comes out at −5.36 eV, so neither is given as a value.", "Within 1.5 eV of the Fermi level the density of states, per eV and atom and averaged over about 0.1 eV, is highest (0.74) at the lower end of that range. Within 1.5 eV of the Fermi level it is lowest (0.000) at +1.35 eV."]}, "run_times": {"this_property": ["Our DFT code, r²SCAN single point with density of states (8 atoms, 8×8×8 k-mesh, 14×14×14 k-mesh for the density of states): 46 s on 16 vCPUs (AMD EPYC)."]}}